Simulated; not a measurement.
{"formula": "VB2", "space_group": "P6/mmm", "property": "a structure, formation energy and energy above competing phases from up to four learned potentials", "method": {"name": "a look by learned potentials, starting from the crystal as relaxed in r²SCAN", "program": "UPET 0.3.1; MACE 0.3.16; ASE 3.30", "run_in": "the learned potential PET-OMATPES", "as_run": ["Learned potentials relaxed the crystal again, with its symmetry kept, so the structure and all values here come from their relaxations and not from DFT's. They give no moments and no gap. This is PET-OMATPES's structure."], "in_general": "Up to four learned potentials, and not DFT, relax the crystal, its elements and its likeliest competing phases: PET-MAD 1.6 and PET-OMATPES, which learned r²SCAN, and PET-OMat and MACE-MPA-0, which learned PBE. The first that suits it gives the values. None has dispersion or tells magnetic orders apart. For nine in ten dense, nonmagnetic crystals, volume was within 1% of r²SCAN's, and energy above competing phases within 25 meV per atom. ASE relaxes each structure, and our own scripts compare their energies. A gas is taken as a solid, with a fixed correction to r²SCAN's gas in the potentials that learned that functional."}, "notes": ["potential | learned from | space group | volume (Å³ per atom) | formation energy (eV per atom) | height above the lowest mixture (meV per atom)", "Fixed settings of the potentials' relaxations of a crystal and its competing phases, unless a run says otherwise: BFGS moves the atoms and the cell together, in steps of up to 0.15 Å, until the forces are under 0.003 eV/Å or ten energies in a row lie within 0.04 meV per atom. It stops after 300 steps, or fewer in a cell of over 20 atoms, and has then settled only if its energy moved by under 2 meV per atom in the last fifth of those steps."], "caution": "Some of these results are doubtful; see the notes after them.", "structure": {"cell": {"a": 2.986, "c": 3.013}, "sites": [["V", "1a", 0, 0, 0], ["B", "2d", "1/3", "2/3", 0.5]], "relaxed_in": "r²SCAN", "starting_structure": "a measured one from the Crystallography Open Database"}, "values": {"volume_in_a_learned_potential_at_its_own_relaxed_structure_in_Å³_per_atom": 7.78, "formation_energy_in_a_learned_potential_at_its_own_relaxed_structures_in_eV_per_atom": -0.774, "energy_above_competing_phases_in_a_learned_potential_at_its_own_relaxed_structures_in_meV_per_atom": -64}, "notes_on_the_results": {"notes": ["Learned potentials relaxed the crystal again, with its symmetry kept, so the structure and all values here come from their relaxations and not from DFT's. They give no moments and no gap. This is PET-OMATPES's structure.", "Relaxed VB₂: space group P6/mmm, 3 atoms in the primitive cell, 7.78 Å³ per atom, 5.16 g/cm³", "{\"group\": \"P6/mmm\", \"cell\": {\"a\": 2.99, \"c\": 3.016}, \"sites\": [[\"V\", \"1a\", 0, 0, 0], [\"B\", \"2d\", \"1/3\", \"2/3\", 0.5]]}", "Neighbours: V has 12 B at 2.29 Å and 8 V (6 at 2.99 and 2 at 3.02 Å). B has 3 B at 1.73 Å and 6 V at 2.29 Å.", "PET-OMATPES | r²SCAN | P6/mmm | 7.78 | −0.774 | −64", "PET-OMat | PBE | P6/mmm | 7.86 | −0.731 | −74", "MACE-MPA-0 | PBE | P6/mmm | 7.83 | −0.743 | −76", "Each potential's energies are on its own scale. It relaxed the elements too, and the listed phases that were likeliest to compete: 4 compounds of other formulas. In PET-OMATPES the energy above these competing phases is −64 meV per atom, which is the height above the mixture.", "PET-MAD is left out, since it learned from calculations without spin. Given the above, the following numbers count as no result, and can be far off. PET-MAD gave a volume of 7.72 Å³ per atom, a formation energy of −0.801 eV per atom and a height of −79 meV per atom above the lowest mixture.", "In PET-OMATPES, the lowest mixture is 56% V₂B₃ (from the Materials Project, space group Cmcm) and 44% VB₃ (from OQMD, space group C2/m), by atoms. In PET-OMat, MACE-MPA-0 and PET-MAD, it is 83% V₂B₃ (from the Materials Project, space group Cmcm) and 17% elemental B (space group R-3m), by atoms.", "Relaxing the crystal took 4 steps in PET-OMATPES (from PET-OMat's result), 4 steps in PET-OMat and 6 steps in MACE-MPA-0."]}, "run_times": {"this_calculation": ["The learned potentials MACE-MPA-0, PET-MAD, PET-OMat and PET-OMATPES, relaxation in each, 9 runs: from 19 s (1 atom) to 28 s (7 atoms) on 4 vCPUs (AMD EPYC), summing to 3.7 min."]}}